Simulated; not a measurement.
{"formula": "Ca2InGaTe5", "space_group": "Cmc2_1", "property": "refractive index and optical absorption", "method": {"name": "r²SCAN+rVV10 by independent particles, moved to HSE06's gap, without excitons, local fields, phonons or spin–orbit coupling", "program": "dft", "known_error": "In our tests on 54 crystals with direct gaps over 1.2 eV, it missed the refractive index measured below the gap by 3% on average, while Abbe numbers were about a quarter too high, and absorption near the edge was often only half the measured."}, "notes": ["If p, d or f levels of Te form a band edge, spin–orbit coupling mixes them, which can brighten a weak or forbidden transition, though not one that parity forbids, and can shrink the spread between polarisations.", "The onsets share the error of HSE06's gap. In our tests on 150 semiconductors to which it gave 1 to 4 eV, HSE06 missed the measured gap by 0.3 eV on average, and was up to about 1 eV too narrow in ionic ones.", "Coordinates of k are in the reciprocal axes of the conventional cell.", "The remaining notes are on the crystal's structure and ground state.", "Without spin–orbit coupling, a narrow gap in r²SCAN+rVV10 of a compound of Sb, Te, Hg or Tl can be too wide as well as too narrow.", "With spin–orbit coupling a gap in r²SCAN+rVV10 is usually too narrow, so it needn't be nearer the real one than the gap without."], "values": {"refractive_index_at_long_wavelengths": 3.13, "electronic_permittivity": 9.83, "refractive_index_at_589_nm": 3.44, "refractive_index_at_589_nm_by_polarisation": {"along a": 3.61, "along b": 3.36, "along c": 3.37}, "birefringence_at_long_wavelengths": 0.333, "birefringence_at_589_nm": 0.255, "abbe_number": null, "onset_of_direct_absorption_at_1_per_μm_eV": 1.3, "onset_above_band_gap_eV": 0.23, "onset_of_direct_absorption_at_10_per_μm_eV": 1.82, "direct_absorption_at_589_nm_per_μm": 17, "efficiency_of_an_ideal_solar_cell_0.5_μm_thick_by_direct_absorption_percent": 25.3}, "structure": {"cell": {"a": 4.212, "b": 20.133, "c": 13.049}, "sites": [["Ca", "4a", 0, 0.1091, 0], ["Ca", "4a", 0, 0.1161, 0.3722], ["In", "4a", 0, 0.2271, 0.6453], ["Ga", "4a", 0, 0.4344, 0.22], ["Te", "4a", 0, 0.0431, 0.6054], ["Te", "4a", 0, 0.2795, 0.9888], ["Te", "4a", 0, 0.3129, 0.2951], ["Te", "4a", 0, 0.3649, 0.6796], ["Te", "4a", 0, 0.4951, 0.3937]], "relaxed_in": "r²SCAN+rVV10", "starting_structure": "a calculated one from the Alexandria database"}, "ground_state": {"method": "r²SCAN+rVV10", "program": "dft", "energy_above_hull_meV_per_atom": 68, "magnetic_order": "none"}, "notes_on_the_results": {"notes": ["Every transition is moved up by 0.28 eV, which makes the least direct gap 1.13 eV, as in HSE06. The band gap in HSE06 is 1.06 eV, and without phonons nothing is absorbed between the two.", "The transition across r²SCAN+rVV10's least direct gap, at the zone-boundary point k = (0, 1, 0), is weak: its Kane energy 2|p|²/m is 0.08 eV, as a mean over polarisations (0.24 along a, 0.00 along b and 0.00 along c). The first transition at that point whose mean Kane energy is 1 eV or more lies 0.77 eV higher.", "Some polarisation reaches 1 per μm at 1.28 eV, and at 1.38 eV all of them do, a spread of 0.10 eV. By axis, it is first reached at 1.28 eV along a, 1.38 eV along b and 1.29 eV along c.", "Up to 8 eV, the mean ε₂, smoothed by 0.1 eV, has a peak of 14 at 4.5 eV.", "Light of 589 nm lies above the direct gap, so the index there is the real part of a complex one, which we haven't tested and which can change fast with the wavelength. The mean index doesn't rise from 656 nm to 486, where it is 3.70 and 3.51, so it has no Abbe number.", "Sunlight (AM1.5G) offers 45.1 mA/cm² above the band gap of 1.06 eV, of which a film 500 nm thick on a mirror, with no reflection at its front, absorbs 35.9 by direct transitions. With only the radiative loss of a perfect absorber with that gap, a film's efficiency would be 25.3%.", "Spin–orbit coupling, which is left out, narrows the band gap by 0.20 eV, but hardly changes the least direct one."]}, "run_times": {"this_property": ["HSE06 single point with band energies (18 atoms, 24 k-points, bands at 6 k-points): 57 s on 32 vCPUs (AMD EPYC).", "r²SCAN+rVV10 single point with independent-particle optics (18 atoms, 81 k-points, 243 bands, k·p interpolation between the k-points): 73 s on 16 vCPUs (AMD EPYC).", "r²SCAN+rVV10 single point with independent-particle optics (18 atoms, 81 k-points, 1 k-point for the optics, 49 empty bands): 49 s on 16 vCPUs (AMD EPYC).", "Together these used 63 vCPU-minutes."]}}